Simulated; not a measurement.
{"formula": "Ni2AlP", "space_group": "P2_1/c", "property": "orbital make-up of the electronic states", "method": {"name": "r²SCAN, with Löwdin's projections of the states", "program": "our DFT code", "known_error": "In our tests on 61 crystals, our DFT code and VASP agreed within 0.05 eV on a centre and 1 point on a share nine times in ten, but another choice of orbitals often changes a share by 10 to 60% of itself, and typically moves a centre by 0.1 eV, or by 0.3 for an early metal's d and 0.7 for a metal's p."}, "notes": ["Our DFT code projects the states on free atoms' orbitals, made orthogonal by Löwdin's method, and our own script averages over energy, so counts and shares are approximate.", "A shell's centre is the mean energy of the middle 80% of its filled states, over all its element's atoms, and its marks are the means around their 10% and 90% points. Its count includes its share of the bonds, so a formally empty shell has one too.", "Energies are from the Fermi level, and states are counted down to −12 eV, or −17 for Al 3p and P 3p. A shell may have gaps between its marks, so its centre is a mean and needn't be a level. Weight in a distant band can pull a mark far out, and the centre too.", "Densities of states are of both spins, and are converged to about 5%, except beside narrow peaks and in dips. Those at the Fermi level are averaged over about 0.1 eV, so beside a steep edge they take in its tail.", "The rest of the states lies in shells that aren't named, such as most elements' outer s, or in no orbital, as between the atoms. Most metals' empty p shells aren't projected on, so their neighbours' counts and shares take in part of that weight."], "structure": {"cell": {"a": 6.917, "b": 5.452, "c": 5.176, "beta": 90.87}, "sites": [["Ni", "4e", 0.0923, 0.1966, 0.4945], ["Ni", "4e", 0.3438, 0.6811, 0.0109], ["Al", "4e", 0.3802, 0.1237, 0.1852], ["P", "4e", 0.1368, 0.5657, 0.3178]], "relaxed_in": "r²SCAN", "starting_structure": "a calculated one from the Alexandria database"}, "values": {"filled_shells": {"Ni 3d": {"electrons_per_atom": 8.8, "centre_eV": -2.85, "lower_mark_eV": -4.8, "upper_mark_eV": -1.5}, "Al 3p": {"electrons_per_atom": 2.2, "centre_eV": -4.5, "lower_mark_eV": null, "upper_mark_eV": -1.4}, "P 3p": {"electrons_per_atom": 3.7, "centre_eV": -5.36, "lower_mark_eV": -8.1, "upper_mark_eV": -1.6}}, "states_at_the_fermi_level_per_eV_per_atom": 0.28, "mean_states_per_eV_per_atom_in_ranges_from_the_fermi_level": {"−1.5 to 0 eV": 0.39, "−0.3 to 0 eV": 0.29, "0 to 0.3 eV": 0.32, "0 to 1.5 eV": 0.33}, "shares_at_the_fermi_level_percent": {"Ni 3d": 55, "P 3p": 20, "Al 3p": 12, "the rest": 13}, "states_at_the_fermi_level_per_eV_per_atom_of_its_element": {"Ni 3d": 0.31, "Al 3p": 0.13, "P 3p": 0.23}}, "ground_state": {"method": "r²SCAN", "program": "our DFT code", "energy_above_hull_meV_per_atom": 48, "magnetic_order": "none"}, "notes_on_the_results": {"notes": ["Part of Al 3p lies far down, among the s bands, which pull its lower mark down to −9.9 eV, so that isn't given as a value.", "Within 1.5 eV of the Fermi level the density of states, per eV and atom and averaged over about 0.1 eV, is highest (0.68) at the lower end of that range. Within 1.5 eV of the Fermi level it is lowest (0.23) at +1.35 eV."]}, "run_times": {"this_property": ["Our DFT code, r²SCAN single point with density of states (16 atoms, 245 k-points, 1,560-point k-mesh for the density of states): 50 s on 16 vCPUs (AMD EPYC)."]}}